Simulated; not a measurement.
{"formula": "Cs3AgCo2Cl8", "space_group": "P-3m1", "property": "refractive index and optical absorption", "method": {"name": "r²SCAN+U+rVV10 by independent particles, moved to HSE06's gap, without excitons, local fields, phonons or spin–orbit coupling", "program": "dft", "known_error": "We have no test on magnets, and in our tests on 54 other crystals with direct gaps over 1.2 eV, it missed the refractive index measured below the gap by 3% on average."}, "notes": ["In a magnet one shift for all transitions is crude, and those within an ion's own shell, which colour many such crystals, are missing.", "The onsets share the error of HSE06's gap. In our tests on 44 magnetic insulators of 3d metals, HSE06 missed the measured gap, mostly an edge of absorption, by 0.7 eV on average, and was usually too wide.", "The remaining notes are on the crystal's structure and ground state.", "In our tests on five chlorides and bromides, the gap in r²SCAN with a U was up to 1.5 eV too narrow.", "r²SCAN+U+rVV10 can choose the wrong magnetic order, or give one to a crystal that really has none."], "caution": "Some of these results are doubtful; see the notes after them.", "values": {"refractive_index_at_long_wavelengths": 1.71, "electronic_permittivity": 2.92, "refractive_index_at_589_nm": 1.74, "refractive_index_at_589_nm_by_polarisation": {"across c": 1.72, "along c": 1.76}, "birefringence_at_long_wavelengths": 0.032, "birefringence_at_589_nm": 0.034, "abbe_number": 35, "onset_of_direct_absorption_at_1_per_μm_eV": 4.43, "onset_above_band_gap_eV": 0.33, "onset_of_direct_absorption_at_10_per_μm_eV": 4.73, "direct_absorption_at_589_nm_per_μm": 0, "efficiency_of_an_ideal_solar_cell_0.5_μm_thick_by_direct_absorption_percent": 0.0}, "structure": {"cell": {"a": 7.184, "c": 9.451}, "sites": [["Cs", "1a", 0, 0, 0], ["Cs", "2d", "1/3", "2/3", 0.37], ["Ag", "1b", 0, 0, 0.5], ["Co", "2d", "1/3", "2/3", 0.7848], ["Cl", "2d", "1/3", "2/3", 1.0201], ["Cl", "6i", 0.1656, 0.8344, 0.6864]], "relaxed_in": "r²SCAN+U+rVV10 (U = 2.3 eV on Co)", "starting_structure": "a calculated one from the Alexandria database"}, "ground_state": {"method": "r²SCAN+U+rVV10", "program": "dft", "energy_above_hull_meV_per_atom": 27, "magnetic_order": "antiferromagnetic"}, "notes_on_the_results": {"notes": ["Every transition is moved up by 1.16 eV, which makes the least direct gap 4.11 eV, as in HSE06. That is also its band gap, to within 0.02 eV.", "The transition across r²SCAN+U+rVV10's least direct gap is forbidden or nearly so: its Kane energy 2|p|²/m is under 0.01 eV. The first transition at that point whose mean Kane energy is 1 eV or more lies 1.91 eV higher.", "Direct absorption that is under 1 per μm, but can still matter in a thick piece, begins at the least direct gap of 4.11 eV.", "Some polarisation reaches 1 per μm at 4.33 eV, and at 4.55 eV all of them do, a spread of 0.22 eV. By axis, it is first reached at 4.35 eV across c and 4.54 eV along c.", "Up to 11 eV, the mean ε₂, smoothed by 0.1 eV, has peaks of 1.2 at 5.1 eV, 0.91 at 5.9 eV and 1.7 at 7.7 eV.", "The order of its spins splits polarisations that the given structure makes alike, so the spread of the onsets is unsure, and the birefringence may owe something to that order."]}, "run_times": {"this_property": ["HSE06 single point with band energies (28 atoms, 12 k-points, bands at 6 k-points, spin-polarised): 2.4 min on 32 vCPUs (Intel Xeon).", "r²SCAN+U+rVV10 single point with independent-particle optics (28 atoms, 72 k-points, 303 bands, k·p interpolation between the k-points, spin-polarised): 6.0 min on 16 vCPUs (Intel Xeon).", "r²SCAN+U+rVV10 single point with independent-particle optics (28 atoms, 72 k-points, 1 k-point for the optics, 82 empty bands, spin-polarised): 3.0 min on 16 vCPUs (Intel Xeon).", "Together these used 3.7 vCPU-hours."]}}